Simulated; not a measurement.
{"material": "amorphous Dy₀.₆Al₀.₄O₁.₅ on monolayer WS₂", "family": "amorphous insulators on monolayer channels", "design": {"channel": "WS2", "host": "Dy", "guest": "Al", "share": 0.4, "nitrogen": 0}, "what": "one cell of amorphous Dy₀.₆Al₀.₄O₁.₅", "formula": "Al17Dy25O63", "method": "Quenched from the melt with the learned potential PET-MAD, which also gave the vibrations, and relaxed with its cell in r²SCAN (our DFT code). The gap with vibrations is from one snapshot, so its difference from the gap at rest is noisy. A gap is at Γ. It passes over one filled level for every 20 anions, and up to as many empty ones that are spread over fewer than ten atoms. The optical permittivity is from r²SCAN in VASP.", "check_against_measurements": {"summary": "This method failed its check, against 20 barriers for holes by photoemission on MoS₂ and WS₂ of one or more layers. A change of insulator was 1.31 eV off (root mean square), where 0.5 was allowed and predicting no change gives 1.28. The values were 1.0 eV off, and the worst, one each of TiO₂ and ZnO, 2.5 eV. Three changes of channel on silica were 0.95 eV off, against 0.57. Six conduction edges by internal photoemission were from 0.4 eV too low to 1.4 eV too high. These figures are from before hydrogen was tethered to the anions in the melt. The channel's gap, which the barrier for electrons subtracts, is unchecked, as are the density, the permittivity and the bonds.", "properties": {}}, "known_limit": "Where our DFT code holds a lanthanide's 4f shell in the core, it uses pslibrary's PAW files with an added f projector. That projector was set by agreement with VASP, so a repeat in VASP isn't wholly independent.", "caveats": ["The learned potential treated Dy as Y. DFT has Dy with its 4f shell in the core, so the edges leave out any 4f levels.", "By our own rule, a cell is partly crystallised if its cations' strongest Bragg peak is over half a perfect crystal's. Glassy ones have 0.15 to 0.4 of it, and some lie between.", "The hybrid's gaps of these glasses can miss those of real films by about 2 eV either way. Silica's is 9.9 eV against a measured 8.9 (Afanas'ev and Stesmans, 2000)."], "quench_ps": 14.1, "partly_crystallised": false, "density_g_cm3": 6.466, "optical_permittivity_zz": 3.401, "gap_ev": {"r2scan": 4.247, "hse06": 5.282, "dielectric_dependent_pbe0": 6.432, "dielectric_dependent_pbe0_with_vibrations": 6.204}, "cations": {"Al": {"anions_around": 4.235, "median_bond_angstrom": 1.791}, "Dy": {"anions_around": 6.6, "median_bond_angstrom": 2.295}}, "largest_force_left_ev_angstrom": 0.027, "structure_from_learned_potential": {"lattice_angstrom": [[11.302, 0.0, 0.0], [0.0, 11.302, 0.0], [0.0, 0.0, 11.302]], "sites_fractional": [["O", 0.7541, 0.7665, 0.1979], ["O", 0.8624, 0.5584, 0.0282], ["O", 0.0938, 0.3729, 0.1789], ["O", 0.7569, 0.4507, 0.2412], ["O", 0.7277, 0.8201, 0.9259], ["O", 0.8129, 0.3178, 0.493], ["Dy", 0.8269, 0.992, 0.8789], ["Dy", 0.3585, 0.2355, 0.7594], ["Dy", 0.6362, 0.6083, 0.2769], ["O", 0.5238, 0.3915, 0.0591], ["Dy", 0.5883, 0.7468, 0.8026], ["O", 0.462, 0.1744, 0.9271], ["O", 0.9125, 0.9458, 0.0481], ["Dy", 0.3307, 0.9053, 0.6591], ["Dy", 0.3204, 0.8213, 0.9733], ["O", 0.5802, 0.6399, 0.0849], ["Al", 0.5558, 0.0516, 0.9079], ["Dy", 0.0364, 0.0228, 0.1733], ["O", 0.9925, 0.7268, 0.8665], ["O", 0.3041, 0.8003, 0.5068], ["Al", 0.6844, 0.4856, 0.7154], ["Al", 0.5634, 0.0188, 0.644], ["Dy", 0.3259, 0.0578, 0.1722], ["O", 0.7906, 0.2972, 0.0182], ["O", 0.175, 0.5653, 0.741], ["O", 0.3721, 0.5011, 0.4916], ["Al", 0.1211, 0.0552, 0.9291], ["O", 0.5794, 0.8644, 0.347], ["O", 0.0204, 0.1539, 0.4851], ["O", 0.1955, 0.1639, 0.8459], ["Al", 0.7437, 0.8427, 0.3378], ["O", 0.6481, 0.0873, 0.5314], ["O", 0.0128, 0.6885, 0.1789], ["O", 0.0431, 0.1501, 0.0242], ["Dy", 0.751, 0.1596, 0.1475], ["O", 0.6377, 0.0749, 0.7733], ["Al", 0.1572, 0.7238, 0.2157], ["O", 0.5231, 0.8722, 0.6608], ["O", 0.4222, 0.8886, 0.1449], ["Al", 0.8748, 0.3051, 0.8899], ["O", 0.0044, 0.3895, 0.8932], ["O", 0.2612, 0.6953, 0.1059], ["O", 0.7568, 0.7887, 0.6553], ["Dy", 0.9891, 0.5453, 0.7832], ["Dy", 0.5642, 0.0677, 0.3493], ["Al", 0.8713, 0.8741, 0.5947], ["Al", 0.5155, 0.4754, 0.5501], ["O", 0.2826, 0.4504, 0.9469], ["O", 0.2018, 0.9747, 0.0353], ["O", 0.7369, 0.9965, 0.2752], ["Dy", 0.1239, 0.8171, 0.4676], ["O", 0.6023, 0.4588, 0.419], ["Al", 0.0694, 0.8284, 0.7801], ["Dy", 0.7345, 0.223, 0.6711], ["O", 0.809, 0.5463, 0.6157], ["O", 0.0095, 0.8056, 0.6334], ["O", 0.0309, 0.9779, 0.8235], ["O", 0.4199, 0.0875, 0.6452], ["O", 0.6868, 0.2203, 0.3232], ["O", 0.7817, 0.3818, 0.7872], ["O", 0.3089, 0.2524, 0.111], ["O", 0.9168, 0.1523, 0.2575], ["Dy", 0.395, 0.821, 0.3349], ["Al", 0.3093, 0.5363, 0.8185], ["O", 0.3745, 0.0308, 0.3635], ["O", 0.4465, 0.64, 0.2948], ["O", 0.3646, 0.4256, 0.7179], ["O", 0.169, 0.9887, 0.5747], ["Dy", 0.0196, 0.2878, 0.351], ["O", 0.8671, 0.0256, 0.6332], ["Al", 0.7181, 0.6692, 0.5652], ["Dy", 0.8873, 0.7489, 0.0349], ["O", 0.2158, 0.2418, 0.6255], ["Dy", 0.1486, 0.3155, 0.9921], ["O", 0.8706, 0.8894, 0.4359], ["O", 0.1754, 0.153, 0.2676], ["O", 0.5958, 0.3703, 0.6456], ["Dy", 0.2348, 0.1341, 0.4612], ["Dy", 0.6905, 0.4788, 0.0062], ["O", 0.6587, 0.5703, 0.8406], ["O", 0.2039, 0.6511, 0.3495], ["Al", 0.2372, 0.3235, 0.2403], ["O", 0.2065, 0.3306, 0.3996], ["Dy", 0.3992, 0.5499, 0.0789], ["O", 0.1559, 0.8743, 0.2769], ["O", 0.512, 0.1447, 0.1686], ["O", 0.2221, 0.8419, 0.8031], ["O", 0.957, 0.4729, 0.3883], ["O", 0.3244, 0.452, 0.2346], ["Dy", 0.9465, 0.5104, 0.1936], ["Al", 0.7121, 0.3639, 0.368], ["Dy", 0.2103, 0.431, 0.5868], ["Al", 0.8991, 0.4488, 0.5292], ["O", 0.3986, 0.6561, 0.875], ["Al", 0.3304, 0.5533, 0.3511], ["Dy", 0.8363, 0.0878, 0.4312], ["O", 0.6757, 0.0423, 0.0072], ["O", 0.7326, 0.6999, 0.4182], ["O", 0.8841, 0.1773, 0.8023], ["Dy", 0.6138, 0.8562, 0.0919], ["Al", 0.4614, 0.2537, 0.0659], ["O", 0.0152, 0.423, 0.6244], ["Dy", 0.049, 0.1256, 0.6775], ["O", 0.4925, 0.9072, 0.9114], ["O", 0.5882, 0.5999, 0.6224]]}, "structure_after_r2scan": {"lattice_angstrom": [[11.351, 0.027, 0.057], [0.027, 11.107, -0.088], [0.057, -0.088, 11.264]], "sites_fractional": [["O", 0.7581, 0.7585, 0.1976], ["O", 0.8662, 0.5554, 0.0234], ["O", 0.0901, 0.375, 0.177], ["O", 0.7533, 0.452, 0.2464], ["O", 0.7269, 0.8165, 0.9279], ["O", 0.8144, 0.318, 0.492], ["Dy", 0.825, 0.9888, 0.8775], ["Dy", 0.3624, 0.2474, 0.7651], ["Dy", 0.6301, 0.6084, 0.2828], ["O", 0.528, 0.3885, 0.0706], ["Dy", 0.5858, 0.7467, 0.8055], ["O", 0.4653, 0.1756, 0.9269], ["O", 0.9069, 0.952, 0.0494], ["Dy", 0.3303, 0.9102, 0.6587], ["Dy", 0.3188, 0.8184, 0.9712], ["O", 0.5803, 0.6412, 0.0869], ["Al", 0.5575, 0.0498, 0.909], ["Dy", 0.0357, 0.0247, 0.1712], ["O", 0.9925, 0.7284, 0.8648], ["O", 0.3018, 0.8016, 0.5066], ["Al", 0.6857, 0.4852, 0.7193], ["Al", 0.5652, 0.0171, 0.6458], ["Dy", 0.3226, 0.0534, 0.1748], ["O", 0.7931, 0.2974, 0.0219], ["O", 0.1788, 0.5566, 0.7489], ["O", 0.3689, 0.5068, 0.4845], ["Al", 0.1238, 0.0535, 0.9267], ["O", 0.5776, 0.8567, 0.3299], ["O", 0.0236, 0.1573, 0.4856], ["O", 0.1999, 0.1617, 0.8438], ["Al", 0.747, 0.8402, 0.3357], ["O", 0.6494, 0.0832, 0.5314], ["O", 0.0116, 0.6937, 0.1773], ["O", 0.0479, 0.1516, 0.0242], ["Dy", 0.7507, 0.1584, 0.1491], ["O", 0.6431, 0.0688, 0.7749], ["Al", 0.1563, 0.7246, 0.211], ["O", 0.5211, 0.8688, 0.6572], ["O", 0.416, 0.8812, 0.1425], ["Al", 0.8784, 0.3056, 0.894], ["O", 0.0105, 0.3851, 0.8924], ["O", 0.2548, 0.6868, 0.097], ["O", 0.7576, 0.7952, 0.6583], ["Dy", 0.9892, 0.542, 0.7868], ["Dy", 0.5632, 0.0652, 0.3504], ["Al", 0.873, 0.8754, 0.5927], ["Al", 0.5021, 0.4752, 0.5668], ["O", 0.3077, 0.4216, 0.9228], ["O", 0.1998, 0.9716, 0.034], ["O", 0.7383, 0.9946, 0.2786], ["Dy", 0.1239, 0.8225, 0.4646], ["O", 0.5968, 0.4609, 0.4305], ["Al", 0.0703, 0.828, 0.7769], ["Dy", 0.7381, 0.2201, 0.6746], ["O", 0.8047, 0.5499, 0.6192], ["O", 0.0106, 0.8051, 0.6302], ["O", 0.0304, 0.9787, 0.8221], ["O", 0.4251, 0.0919, 0.655], ["O", 0.6825, 0.2199, 0.326], ["O", 0.7899, 0.3861, 0.7905], ["O", 0.308, 0.2468, 0.1106], ["O", 0.9154, 0.1555, 0.2583], ["Dy", 0.3909, 0.8191, 0.3323], ["Al", 0.3197, 0.5327, 0.8114], ["O", 0.3724, 0.0309, 0.3661], ["O", 0.44, 0.636, 0.2835], ["O", 0.385, 0.4403, 0.6944], ["O", 0.1688, 0.993, 0.5757], ["Dy", 0.0157, 0.2937, 0.3536], ["O", 0.8702, 0.0308, 0.6294], ["Al", 0.7125, 0.6728, 0.5699], ["Dy", 0.8859, 0.7501, 0.0336], ["O", 0.2208, 0.2506, 0.6282], ["Dy", 0.1538, 0.3142, 0.9899], ["O", 0.874, 0.8878, 0.4333], ["O", 0.1724, 0.1564, 0.2683], ["O", 0.6017, 0.3657, 0.652], ["Dy", 0.2313, 0.1399, 0.4614], ["Dy", 0.692, 0.4781, 0.0094], ["O", 0.6511, 0.5666, 0.8469], ["O", 0.2016, 0.6538, 0.3454], ["Al", 0.2312, 0.3208, 0.2382], ["O", 0.2025, 0.3378, 0.3984], ["Dy", 0.4044, 0.5482, 0.0757], ["O", 0.1613, 0.8789, 0.2728], ["O", 0.5092, 0.1377, 0.1701], ["O", 0.2222, 0.8402, 0.7999], ["O", 0.9527, 0.4824, 0.39], ["O", 0.3182, 0.4496, 0.2256], ["Dy", 0.9425, 0.5142, 0.1949], ["Al", 0.7066, 0.3657, 0.3742], ["Dy", 0.2098, 0.4375, 0.5817], ["Al", 0.8961, 0.4541, 0.5306], ["O", 0.4006, 0.6521, 0.8783], ["Al", 0.3254, 0.5508, 0.3446], ["Dy", 0.8359, 0.09, 0.4309], ["O", 0.6752, 0.0408, 0.0086], ["O", 0.7267, 0.7033, 0.4229], ["O", 0.884, 0.1754, 0.8057], ["Dy", 0.6109, 0.8516, 0.0971], ["Al", 0.4609, 0.2505, 0.0692], ["O", 0.0146, 0.4277, 0.6209], ["Dy", 0.0499, 0.1305, 0.6792], ["O", 0.4921, 0.9048, 0.9125], ["O", 0.5851, 0.6035, 0.6316]]}, "run_times": ["r²SCAN and HSE06 on the channel in our DFT code, 2 runs (3 to 12 atoms): 22 to 28 s each on 16 vCPUs (AMD EPYC, Intel Xeon).", "melt, quench and vibrations of the glass with PET-MAD, 6 runs (105 atoms): 849 to 992 s each on 4 vCPUs (Intel Xeon).", "r²SCAN relaxation of the glass in our DFT code, 6 runs (105 atoms): 105 to 225 s each on 16 vCPUs (AMD EPYC).", "levels of the glass in our DFT code, once with HSE06 and twice with dielectric-dependent PBE0, 6 runs (105 atoms): 198 to 584 s each on 16 vCPUs (AMD EPYC, Intel Xeon).", "melt and quench of the film with PET-MAD, 16 runs (132 atoms): 910 to 2,129 s each on 4 vCPUs (AMD EPYC, Intel Xeon).", "relaxation of the sheet on the film with PET-MAD and D3, 16 runs (168 atoms): 279 to 630 s each on 4 vCPUs (AMD EPYC, Intel Xeon).", "r²SCAN+rVV10 relaxation of the stack in our DFT code, 16 runs (168 atoms): 64 to 217 s each on 16 vCPUs (AMD EPYC, Intel Xeon)."]}